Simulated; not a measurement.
{"material": "amorphous Fe₇₆Y₁₀Co₈B₆", "nominal_atomic_percent": {"B": 6.0, "Co": 8.0, "Fe": 76.0, "Y": 10.0}, "how_its_cells_were_made": "The learned potential PET-OMat-S 1.0 cooled 4 melts of about 100 atoms (starting temperature 3200 to 3800 K) at 89 to 100 K/ps, with its pressure corrected to DFT's, to 45% of their starting temperature, and then to 300 K in a few ps. VASP, in r²SCAN at one k-point, with collinear spin from a ferromagnetic start, then relaxed each glass's atoms and volume at 0 K. So fast a quench leaves more disorder than a real glass has, and the composition may really crystallise or unmix.", "cell": "Number 1 of 3. One cell's values scatter about the glass's.", "atoms_in_the_cell": {"B": 6, "Co": 8, "Fe": 76, "Y": 10}, "structure": {"method": "A learned potential's quench, relaxed in r²SCAN by VASP.", "cubic_cell_side_angstrom": 10.98, "positions_angstrom": {"B": [[8.21, 4.29, 9.61], [10.1, 1.78, 5.44], [2.6, 10.58, 5.89], [7.92, 3.0, 1.62], [10.63, 4.41, 2.19], [2.34, 2.65, 2.67]], "Co": [[10.14, 5.07, 3.99], [9.46, 0.55, 3.81], [7.67, 9.17, 6.85], [9.13, 10.96, 10.04], [0.9, 7.73, 10.81], [4.55, 7.06, 9.84], [8.52, 9.81, 2.31], [5.02, 5.4, 0.57]], "Fe": [[9.77, 5.88, 10.0], [7.06, 6.64, 6.53], [8.71, 5.26, 7.74], [10.21, 1.25, 7.84], [0.71, 10.35, 9.71], [0.28, 5.01, 7.7], [5.89, 8.03, 8.16], [5.86, 8.65, 5.38], [7.83, 0.61, 7.64], [6.0, 9.95, 2.77], [8.01, 2.05, 5.47], [7.41, 9.7, 9.13], [4.79, 0.04, 0.74], [6.38, 1.9, 0.88], [0.66, 0.42, 5.28], [1.59, 4.82, 2.96], [7.95, 4.78, 5.01], [6.17, 3.33, 9.51], [8.26, 9.11, 4.51], [3.36, 8.36, 5.87], [3.12, 1.7, 6.23], [3.28, 0.36, 9.73], [0.0, 7.44, 8.53], [4.14, 2.26, 8.43], [2.87, 6.46, 0.36], [2.55, 1.27, 1.0], [9.46, 10.64, 5.98], [4.35, 2.52, 10.86], [10.64, 9.28, 4.15], [0.9, 2.67, 6.55], [2.11, 7.94, 2.15], [4.36, 1.6, 2.56], [7.14, 1.22, 3.03], [0.99, 4.86, 5.36], [2.51, 1.0, 3.95], [6.04, 0.89, 9.64], [4.61, 8.24, 1.26], [5.28, 1.69, 4.82], [4.13, 8.16, 3.65], [0.85, 9.23, 6.42], [7.24, 10.52, 0.53], [7.19, 4.48, 0.37], [4.12, 4.69, 9.35], [9.23, 2.87, 3.28], [9.77, 8.73, 10.39], [1.96, 5.92, 9.13], [5.26, 6.31, 5.09], [0.59, 2.68, 4.04], [1.69, 6.77, 6.79], [5.14, 9.46, 10.04], [7.99, 3.02, 7.81], [4.33, 10.49, 4.6], [6.97, 10.89, 5.1], [8.53, 4.93, 2.29], [1.33, 7.23, 4.37], [6.6, 5.7, 8.95], [4.19, 6.41, 7.41], [1.72, 0.43, 7.73], [0.78, 5.16, 0.44], [8.46, 7.55, 8.5], [9.85, 9.62, 8.07], [3.05, 3.98, 1.23], [3.78, 6.06, 2.65], [8.23, 2.17, 10.22], [3.36, 10.17, 2.37], [9.0, 1.21, 1.42], [9.62, 3.74, 0.48], [10.72, 1.51, 10.62], [3.13, 3.39, 4.48], [10.02, 3.42, 8.95], [2.74, 4.34, 7.14], [2.72, 9.38, 0.21], [0.59, 2.7, 1.55], [9.78, 3.73, 6.1], [3.13, 5.78, 5.05], [2.0, 9.53, 4.18]], "Y": [[6.94, 7.07, 3.2], [5.8, 3.96, 3.03], [9.81, 7.11, 5.86], [1.71, 2.96, 9.57], [7.2, 7.52, 0.1], [5.6, 3.91, 6.64], [2.7, 8.68, 8.57], [10.25, 7.19, 2.08], [5.07, 10.77, 7.27], [0.4, 10.53, 1.74]]}}, "density": {"method": "The volume that VASP's r²SCAN gave after the learned potential's quench.", "known_error": "Against 31 measured amorphous metals it was 3% high on average, and its root-mean-square error in a change was 9%.", "g_per_cm3": 7.11}}